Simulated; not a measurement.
{"formula": "AgBrF3", "space_group": "P1", "property": "magnetic ground state among collinear orders", "method": {"name": "r²SCAN+rVV10", "program": "dft", "known_error": "On insulators without a U in our tests, it told rightly whether a magnet has a net moment or is an antiferromagnet in 124 of 135, missed measured ordered moments by 0.4 μB on average, and gave an order to 9 of 22 that really have none. Its competing phases and elements may have used any of our builds. Put on one zero, their energies agreed within 0.13 meV per atom in nine of ten, but about one magnetic run in fifty ended in another state."}, "notes": ["The moments are spins alone, and a site's is that within a sphere whose radius is about 0.4 of its atom's shortest bond.", "A label such as Ag1 counts that element's sites, in the structure's order.", "Without a U, the gap in r²SCAN+rVV10 of a compound with moments on an open d shell can be several times too narrow."], "caution": "Some of these results are doubtful; see the notes after them.", "structure": {"cell": {"a": 4.277, "b": 6.421, "c": 7.483, "alpha": 77.14, "beta": 61.69, "gamma": 87.63}, "sites": [["Ag", "1a", 0, 0, 0], ["Ag", "1a", 0.4425, 0.4747, 0.0411], ["Br", "1a", 0.3937, 0.669, 0.3224], ["Br", "1a", 0.9709, 0.1341, 0.6623], ["F", "1a", 0.1146, 0.9088, 0.2547], ["F", "1a", 0.1807, 0.7071, 0.9369], ["F", "1a", 0.3809, 0.0061, 0.5265], ["F", "1a", 0.5121, 0.2835, 0.8231], ["F", "1a", 0.6684, 0.4777, 0.397], ["F", "1a", 0.7876, 0.2733, 0.0996]], "relaxed_in": "r²SCAN+rVV10", "starting_structure": "a calculated one from the Alexandria database"}, "values": {"magnetic_order": "ferrimagnetic", "kind_of_order_is_decided_in_this_method": true, "net_moment_μB_per_formula_unit": 0.0, "site_moments_μB": {"Ag1": 0.34, "Ag2": -0.33, "Br1": -0.06, "Br2": 0.05, "F1": 0.04, "F4": -0.04}, "list_of_orders": [{"order": "the ground state's order (spins opposed in all of the Ag1–Ag2 pairs at 3.74 Å, all at 3.87 Å, none of the Ag1–Ag1 pairs at 6.41 Å and all of the Ag1–Ag2 pairs at 6.46 Å)", "energy_meV_per_magnetic_atom": -15.7}, {"order": "spins opposed in half of the Ag1–Ag2 pairs at 3.74 Å, all at 3.87 Å, all of the Ag1–Ag1 pairs at 6.41 Å and none of the Ag1–Ag2 pairs at 6.46 Å", "energy_meV_per_magnetic_atom": -14.6}, {"order": "spins opposed in all of the Ag1–Ag2 pairs at 3.74 Å, all at 3.87 Å, none of the Ag1–Ag1 pairs at 6.41 Å and none of the Ag1–Ag2 pairs at 6.46 Å", "energy_meV_per_magnetic_atom": -14.4}, {"order": "no moments", "energy_meV_per_magnetic_atom": 0}]}, "ground_state": {"method": "r²SCAN+rVV10", "program": "dft", "energy_above_hull_meV_per_atom": 87}, "notes_on_the_results": {"notes": ["By their coarse meshes of k-points, the list's energies can be several meV off.", "The crystal's relaxation moved far from the starting structure.", "Its opposed Ag moments are equal, as in an antiferromagnet, and it counts as ferrimagnetic only because no symmetry relates their sites. Spins are opposed in all of the Ag1–Ag2 pairs at 3.77 Å and in all at 3.80 Å.", "No state is clearly lower than this one, of those found from 16 collinear starts. The list's distances and energies, per Ag, are from rougher runs with fewer k-points, on the structure relaxed from parallel spins. With the two compared states relaxed and with the full k-points, this state lies 23 meV per Ag below the state without moments. The list leaves out further states, from −14.3 up."]}}